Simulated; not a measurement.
{"formula": "Ta2Nb4Si5", "space_group": "Ibam", "property": "optical response and colour of a metal", "method": {"name": "r²SCAN", "program": "dft", "known_error": "In our tests on 21 metals, its reflectance near 633 nm missed the measured one by 4 percentage points in the median, but by 19 to 28 in copper, TiN and AuAl₂, and in an earlier test by 38 in VN."}, "notes": ["The spectrum is that of independent particles, without local fields or spin–orbit coupling. The free electrons' damping isn't calculated, but taken as 0.1 eV. The transitions between bands are smeared by 0.1 eV, and their lifetimes, which would smooth peaks and dips, are left out.", "A reflectance is a flat surface's at normal incidence, and the colour is that of its mirror reflection in daylight. They and ε are means over polarisations. The film is free-standing and has that mean ε, and the sunlight is AM1.5G. The sphere is far smaller than the wavelength, and a value for a range is a mean over photon energy.", "The lowest plasmon is taken as the first energy at which ε₁ rises through zero with an ε₂ under 2, or under 5 if that zero is sharp. The strongest peak of energy loss can lie far higher. Over 8 eV ε₁ often grazes zero, so the plasmon can be many eV wide, and another zero could have counted. Its energy hasn't been tested against measurement."], "values": {"unscreened_plasma_energy_of_free_electrons_eV": 2.57, "least_unscreened_plasma_energy_over_polarisations_eV": 1.95, "polarisation_of_plasmon_and_onset": "along c", "lowest_plasmon_eV": 20.45, "interband_onset_eV": null, "reflectance_percent": {"450 nm": 50, "550 nm": 48, "633 nm": 50, "650 nm": 51}, "permittivity_at_633_nm": {"ε1": 3.9, "ε2": 19}, "interband_ε2": {"0.5 eV": 84, "0.75 eV": 49, "1 eV": 38, "1.25 eV": 33, "1.5 eV": 27, "2 eV": 19, "3 eV": 18, "5 eV": 11}, "colour_CIELAB": {"L*": 75, "a*": 1, "b*": -1, "C*": 1}, "sunlight_absorbed_by_an_opaque_piece_percent": 44, "daylight_through_a_10_nm_film_percent": 23, "width_of_hyperbolic_range_eV": 0.0, "absorption_of_a_small_sphere_in_water_um2_per_um3": {"400 to 700 nm": 11, "700 to 1350 nm": 4.9}, "mean_interband_ε2_from_800_to_2500_nm": 42}, "structure": {"cell": {"a": 7.901, "b": 16.753, "c": 5.208}, "sites": [["Ta", "8g", 0, 0.3099, 0.25], ["Nb", "8j", 0.1184, 0.1447, 0], ["Nb", "8j", 0.2471, 0.4362, 0], ["Si", "4a", 0, 0, 0.25], ["Si", "8j", 0.0859, 0.5627, 0], ["Si", "8j", 0.2027, 0.7861, 0]], "relaxed_in": "r²SCAN", "starting_structure": "a guess, made by putting other elements into another crystal's structure, and relaxing or resizing it with learned potentials"}, "ground_state": {"method": "r²SCAN", "program": "dft", "energy_above_hull_meV_per_atom": 63, "magnetic_order": "none"}, "notes_on_the_results": {"notes": ["The free electrons' plasma energy is 2.57 eV (2.6 along a, 2.0 along b and 3.1 along c). The plasmon is given for light polarised along c, where the crystal conducts best. That polarisation's ε₁ first rises through zero at 1.25 eV, but with an ε₂ of 32 that is too damped to count as a plasmon. The lowest zero that is sharp, or has little loss, is the plasmon at 20.45 eV.", "For light polarised along c, the ε₂ of the transitions between bands is already over 1 at 0.3 eV, the lowest energy that is looked at, so no onset is given. A clear window, in which it stays under 1 just above the plasmon, is looked for only where the plasmon lies under 5 eV.", "At 633 nm, depending on the polarisation, it reflects 50% along a, 49% along b and 52% along c, a contrast of 2 points by the unrounded values.", "The absorption of a small sphere of it in water has no strong, clear peak between 0.5 and 5 eV, but rises to 41 μm² per μm³ by 5 eV. The sphere's plasmon needs ε₁ near −3.5 and a small ε₂.", "From 0.75 eV to 1.56 eV, ε₁ is negative for one polarisation and positive for another, and that is the widest of several such stretches. But to count as hyperbolic it has to be larger in size than ε₂ in both, and no such range is 0.05 eV wide. Within that stretch it comes nearest at 0.93 eV, where ε is −2.6 + 41i along a, 4.7 + 41i along b and −4.7 + 42i along c."]}, "run_times": {"this_property": ["r²SCAN single point with independent-particle optics (22 atoms, 200 k-points, 100-point k-mesh for the optics, 264 bands, k·p interpolation between the k-points): 94 s on 16 vCPUs (Intel Xeon)."]}}